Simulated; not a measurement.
{"material": "amorphous Sb₁₉Ge₁₂Se₆₉", "nominal_atomic_percent": {"Ge": 12.0, "Sb": 19.0, "Se": 69.0}, "how_its_cells_were_made": "A learned potential (a NEP) cooled 6 melts of about 100 atoms (starting temperature 1200 K) at 0.7 K/ps, under 0.3 GPa, and another, PET-MAD, annealed them. VASP, in r²SCAN+rVV10 without spin, then relaxed each glass's atoms and volume at 0 K. The melts were cooled under a load, which was chosen to bring six trial glasses near their measured densities. So fast a quench leaves more disorder than a real glass has, and the composition may really crystallise or unmix.", "cell": "Number 3 of 6. One cell's values scatter about the glass's.", "atoms_in_the_cell": {"Ge": 12, "Sb": 18, "Se": 67}, "structure": {"method": "A learned potential's quench, last relaxed in r²SCAN+rVV10 by our DFT code.", "cubic_cell_side_angstrom": 14.281, "positions_angstrom": {"Ge": [[1.72, 5.8, 12.06], [4.52, 8.29, 2.52], [13.06, 4.29, 5.54], [10.36, 7.01, 13.61], [7.75, 11.21, 5.1], [9.41, 8.54, 6.99], [12.68, 8.54, 1.96], [7.61, 9.44, 12.98], [6.87, 0.48, 12.79], [10.38, 12.55, 3.94], [13.8, 3.42, 2.74], [5.46, 3.93, 6.31]], "Sb": [[11.32, 10.77, 13.13], [4.65, 7.26, 13.03], [3.01, 2.33, 2.99], [12.98, 13.96, 1.85], [14.27, 2.78, 8.82], [11.69, 0.52, 6.54], [11.97, 13.94, 10.23], [3.85, 0.11, 7.91], [3.8, 11.11, 5.65], [5.11, 11.57, 10.24], [12.44, 5.1, 11.33], [0.87, 8.4, 4.3], [6.55, 7.18, 5.09], [1.26, 0.97, 13.81], [3.49, 3.95, 9.62], [6.36, 1.09, 2.37], [8.95, 5.12, 7.72], [7.18, 4.03, 11.15]], "Se": [[11.15, 10.18, 7.01], [10.24, 13.8, 12.27], [0.54, 7.53, 1.77], [6.23, 5.44, 8.01], [1.22, 5.51, 9.75], [3.23, 3.46, 6.81], [4.42, 9.24, 9.36], [10.18, 13.77, 8.43], [0.56, 8.64, 8.34], [7.36, 9.81, 7.0], [2.27, 8.07, 12.41], [5.87, 12.66, 7.98], [4.8, 0.75, 11.59], [7.77, 10.07, 10.61], [11.36, 9.94, 9.39], [6.89, 8.29, 2.77], [3.7, 7.87, 4.71], [2.84, 13.16, 13.14], [9.01, 10.66, 0.11], [8.63, 13.41, 5.32], [2.05, 10.85, 3.49], [0.66, 10.15, 6.59], [12.47, 12.73, 5.05], [9.31, 3.55, 9.81], [9.33, 6.97, 5.21], [3.55, 4.4, 12.54], [13.9, 0.27, 7.9], [9.6, 1.92, 3.89], [12.87, 2.18, 0.97], [2.09, 1.78, 10.06], [8.15, 13.47, 11.25], [13.48, 13.6, 13.57], [1.48, 12.35, 11.41], [6.56, 8.22, 9.77], [14.08, 5.27, 13.32], [6.02, 4.78, 4.19], [12.98, 10.61, 0.84], [10.4, 13.6, 1.8], [0.49, 5.89, 6.26], [2.65, 12.25, 9.34], [1.61, 4.31, 2.06], [12.2, 5.03, 3.48], [5.72, 11.7, 3.98], [6.67, 13.56, 0.52], [2.8, 13.57, 5.71], [14.18, 2.27, 4.82], [4.09, 6.42, 1.15], [8.73, 2.6, 6.01], [8.39, 2.75, 2.1], [9.51, 10.35, 3.73], [4.78, 2.69, 1.12], [12.84, 2.53, 11.0], [7.87, 2.58, 13.2], [9.61, 7.32, 9.03], [12.62, 9.06, 4.27], [8.04, 7.1, 13.03], [5.36, 9.84, 13.57], [13.0, 11.45, 9.97], [11.7, 3.92, 7.37], [5.9, 2.05, 9.9], [13.23, 7.11, 7.62], [6.54, 1.78, 6.29], [10.59, 7.45, 1.63], [11.71, 8.31, 12.21], [10.68, 4.7, 13.23], [1.94, 0.19, 1.92], [3.48, 10.33, 1.7]]}}, "density": {"method": "The volume that VASP's r²SCAN+rVV10 gave after the learned potential's quench.", "known_error": "It was about 4% under the measured density in 32 chalcogenide glasses and films.", "g_per_cm3": 4.76}, "thermal_conductivity": {"method": "Calculated by the harmonic theory of Allen and Feldman, in r²SCAN+rVV10 without spin, by our plane-wave PAW DFT code. That relaxed the cell's atoms again at its volume, to 0.003 eV/Å, and found its force constants by perturbation theory, at 300 eV and Γ. They were interpolated to 4×4×4 wavevectors. The long-ranged forces of the Born charges are left out in this cell, where the filled and empty levels at that k-point, which may be a defect's, lie within 0.5 eV, and the levels there are smeared by 0.05 eV. A mode's diffusivity sums its couplings to the others by the heat flux, and we gave that sum's delta function a Gaussian's standard deviation of 0.36 meV, which is four spacings of the lower half of the modes. The modes have Bose–Einstein statistics, and the structure is frozen at every temperature. Anharmonicity, the long free paths of sound waves, any electrons' heat and a film's interfaces are left out.", "known_error": "It usually reads low, and it failed its check on changes. For about 35 chalcogenide glasses and films at room temperature, it gave a median of about 0.75 of the measured value, and 0.6 to 1.15 for eight in ten. Most bulk selenides read about 0.7, as did Ge₂Sb₂Te₅, the best-measured film, while one laboratory's films and two Te-rich glasses mostly read high. It followed the changes among bulk Ge–Ga–Se glasses, but among like tellurides it did worse than assuming none. Other temperatures are unchecked, and many such glasses soften or crystallise below 600 K.", "cautions": ["Some of these results are doubtful; see the notes after them."], "at_300_k_w_per_m_k": 0.157, "along_x_y_and_z_at_300_k_w_per_m_k": [0.173, 0.149, 0.149], "by_temperature_w_per_m_k": {"100 K": 0.144, "150 K": 0.151, "200 K": 0.154, "250 K": 0.156, "300 K": 0.157, "400 K": 0.158, "500 K": 0.158, "600 K": 0.158}, "notes_on_the_results": {"cautions": ["In this cell, some interpolated modes away from Γ are imaginary, and are left out."]}}, "run_times": ["r²SCAN+rVV10 relaxation, perturbation theory and Allen–Feldman sums in our DFT code (97 atoms): 1,269 s on 16 vCPUs (AMD EPYC)."]}